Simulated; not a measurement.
{"molecule": "RhCp(C2H4)", "what": "How (cyclopentadienyl)(ethylene)rhodium ionises, takes up an electron and breaks into ions, in the gas", "formula": "C7H9Rh", "ligands": {"Cp": "cyclopentadienyl", "C2H4": "ethylene"}, "about": "Each species is calculated as one molecule in vacuum, in its lowest form found. Molecules are chosen to fill series, and some have never been made.", "series": ["The ions of MCp(C2H4), in the gas", "The ions of Rh(C2H4)X, in the gas", "The ions of RhCpL (L neutral), in the gas", "The ions of RhCp(C2H4)ₙ, in the gas", "Ions by the loss of Cp from MCp(C2H4), in the gas", "Ions by the loss of X from Rh(C2H4)X, in the gas", "Ions by the loss of Cp from RhCpL (L neutral), in the gas", "Ions by the loss of Cp from RhCp(C2H4)ₙ, in the gas", "Ions by the loss of C2H4 from MCp(C2H4), in the gas", "Ions by the loss of C2H4 from Rh(C2H4)X, in the gas", "Ions by the loss of L from RhCpL (L neutral), in the gas"], "method": {"program": "PySCF 2.15.1, with density fitting. Our own code converges most of its orbitals, by direct minimisation, moves the atoms, and does some of its sums in a faster order.", "structures": "Relaxed in ωB97X-D3(BJ) and def2-TZVP (def2-SVP on C and H past 12 atoms), with core potentials beyond Kr, and with diffuse s and p functions for an anion. Differences of its forces gave the harmonic vibrations. Hirshfeld's charges and spins rest on spherical, spin-restricted Hartree–Fock atoms in their ground configurations, with fractional fillings.", "search": "A neutral's shapes, conformers and spins were searched with the learned potential OrbMol-v2, and then with DFT. Each ion was relaxed in its likely spins, first in def2-SVP, from the neutral's structure, from forms that the potential proposed and, with up to 8 atoms, from stretched and bent ones. It's the lowest form that any start reached, even if its bonds changed. Other isomers weren't searched for, and may lie lower.", "energies": "Differences of single points on those structures, with all electrons and scalar relativity (X2C), in x2c-TZVPPall with diffuse s, p and d functions (on H, x2c-TZVPall with a diffuse s). Each electronic state is the lowest found in ωB97X-D3(BJ), and the other methods start from it. Open shells are unrestricted, and so is a singlet where that was found to lower it. The main method is ωB97M-V, whose VV10 term is added after convergence, and B2GP-PLYP is a double hybrid. Each species has the spin that is lowest in ωB97M-V, unless all three other functionals put another lower. PBE0, and r²SCAN more so, tend to spread a hole or an extra electron too widely, which makes such ions too stable. An anion counts only if it holds its electron, in ωB97M-V and at its own structure, since the energy of one that doesn't depends on the basis.", "CCSD(T)": "On BHandHLYP's determinant of the same state, in x2c-QZVPPall with diffuse s to f functions (on H, x2c-TZVPPall with diffuse s and p). The empty orbitals are cut to the natural ones with fillings over about 10⁻⁴, and MP2 adds the rest. The valence is correlated, with the outer core of groups 1 to 12 and the filled d shell of groups 13 and 14. It isn't extrapolated to a complete basis.", "shared_terms": "Every method's value includes the same spin–orbit shift, from two-component X2C with Boettger's screening, in a split-valence basis, with 30% exact and 70% non-collinear Slater exchange, whose spin part is scaled where a transition metal's spin would otherwise change. In tests that scaling itself lowered a state by up to 0.14 eV (2% of an ionisation energy), and which states had it isn't recorded. The shift can also miss much of a degenerate level's lowering, which matters most in small radicals of heavy metals. Adiabatic values and thresholds are for 0 K, with the same unscaled zero-point energies. Vertical ones have none. An affinity is positive where the anion lies below the neutral.", "neutrals_whose_search_was_refined_in_PBE0-D3(BJ)_in_dft": ["RhCp(C2H4)", "Cp", "RhCp", "C2H4"]}, "checks_against_measurements": ["On 24 measured vertical ionisation energies of transition metals' compounds (d⁰ and d¹⁰ halides and oxides, metallocenes and two carbonyls), ωB97M-V is off by a mean of 0.22 eV (2.3%), which passes the limit of 5% that was set beforehand, as do its trends. It had no case like this one, so this counts as unchecked.", "On 23 measured adiabatic ionisation energies of transition metals' compounds (small oxides, carbonyls, Cp compounds and three monofluorides), ωB97M-V is off by a mean of 0.22 eV (2.9%), which passes the limit of 5% that was set beforehand, as do its trends. It had no case like this one, so this counts as unchecked.", "On 36 measured adiabatic electron affinities of transition metals' compounds (mostly oxides and carbonyls, with only two halides), ωB97M-V is off by a mean of 0.20 eV (9.8%), which passes the limit of 12% that was set beforehand, as do its trends. It had no case like this one, so this counts as unchecked.", "On 14 measured vertical detachment energies (two thirds of them of metal halides' closed-shell anions), ωB97M-V is off by a mean of 0.13 eV (2.7%), but that is too few to judge. It gave no value for 1 more. Its mean signed error is -2.0%, and its largest is 0.22 eV. Its differences between related molecules are 17% off, and 5 of the 5 that are clearly not zero have the right sign. The other methods' mean errors are PBE0-D3(BJ) 11.1% on 14, r²SCAN-D4 15.0% on 14, B2GP-PLYP-D3(BJ) 5.4% on 14, CCSD(T) 1.2% on 14.", "On 16 measured thresholds of dissociative ionisation (of halomethanes, three hydrides and three carbonyls), ωB97M-V is off by a mean of 0.25 eV (2.1%), which passes the limit of 3% that was set beforehand, as do its trends. It had no case like this one, so this counts as unchecked.", "Vertical affinities and the other thresholds have no check of their own."], "check_of_the_search": "120 of these molecules, of up to 25 atoms, were drawn at random and calculated again from other starts, with twice the search. Of 63 main-group ones, 59 kept their ionisation energies and adiabatic affinity within 0.05 eV (about 0.5% of an ionisation energy), and in 1 a value changed by over 0.2 eV or only one search found the ion. Of 57 with a transition metal, 54 kept their ionisation energies and adiabatic affinity within 0.05 eV (about 0.5% of an ionisation energy), and in none a value changed by over 0.2 eV or only one search found the ion.", "check_in_a_second_code": "Psi4 1.11 repeated ωB97M-V's single points for 56 small molecules drawn at random, from its own first guess and with no search for the electronic state. Of 99 adiabatic ionisation energies and affinities, 88 agree within 0.02 eV (about 0.2% of an ionisation energy, or 1% of an affinity), and 9 differ by over 0.1 eV. In 8 of those Psi4's total energies are the higher, as they would be if it stopped in a higher state. The median difference is 0.3 meV. ", "doubts": ["Some of these results are doubtful; see the notes after them."], "ionisation": {"vertical_ionisation_energy": {"eV": {"ωB97M-V": 6.96, "PBE0-D3(BJ)": 6.87, "r²SCAN-D4": 6.81, "B2GP-PLYP-D3(BJ)": 6.99, "CCSD(T)": 7.01}, "agreement": "They agree on its sign, and span 0.20 eV (3% of ωB97M-V's).", "of_which_eV": {"spin–orbit": 0.0}}, "adiabatic_ionisation_energy": {"eV": {"ωB97M-V": 6.59, "PBE0-D3(BJ)": 6.57, "r²SCAN-D4": 6.57, "B2GP-PLYP-D3(BJ)": 6.7, "CCSD(T)": 6.7}, "agreement": "They agree on its sign, and span 0.13 eV (2% of ωB97M-V's).", "of_which_eV": {"zero-point": 0.01, "spin–orbit": 0.0}}, "the_ion's_relaxation_from_the_neutral's_structure_in_ωB97M-V_eV": -0.39, "the_orbital_that_is_emptied_in_ωB97M-V": {"percent_on": {"Rh 4d": 49, "C 2p": 48}, "rms_radius_Å": 1.8, "without_that_electron_it_is_a": "doublet"}}, "attachment": {"vertical_electron_affinity": {"eV": {"ωB97M-V": 0.55, "PBE0-D3(BJ)": 0.59, "r²SCAN-D4": 0.66, "B2GP-PLYP-D3(BJ)": 0.65, "CCSD(T)": 0.64}, "agreement": "They agree on its sign, and span 0.11 eV (20% of ωB97M-V's).", "of_which_eV": {"spin–orbit": -0.01}}, "adiabatic_electron_affinity": {"eV": {"ωB97M-V": 1.05, "PBE0-D3(BJ)": 1.0, "r²SCAN-D4": 1.06, "B2GP-PLYP-D3(BJ)": 0.95, "CCSD(T)": 1.04}, "agreement": "They agree on its sign, and span 0.11 eV (10% of ωB97M-V's).", "of_which_eV": {"zero-point": 0.11, "spin–orbit": 0.0}}, "anion's_vertical_detachment_energy": {"eV": {"ωB97M-V": 1.42, "PBE0-D3(BJ)": 1.39, "r²SCAN-D4": 1.39, "B2GP-PLYP-D3(BJ)": 1.42, "CCSD(T)": 1.47}, "agreement": "They agree on its sign, and span 0.08 eV (6% of ωB97M-V's).", "of_which_eV": {"spin–orbit": -0.02}}, "the_ion's_relaxation_from_the_neutral's_structure_in_ωB97M-V_eV": -0.38, "the_extra_electron's_orbital_in_the_relaxed_anion_in_ωB97M-V": {"percent_on": {"Rh 4d": 57, "C 2p": 33, "Rh 5s": 5}, "rms_radius_Å": 1.8, "without_that_electron_it_is_a": "singlet"}}, "breaking": {"a_threshold_is": "The least energy that an electron has to bring, for two parts at rest in their lowest forms. An ion can appear later than that, since no barrier or rate of breaking is calculated, and attachment happens only at the molecule's resonances, which aren't calculated either. A negative threshold means that the step gives out energy. To break a bond into neutrals or an ion pair, an electron usually has to excite the molecule first, which can take several eV more than the energy given. Only the breaks that are listed were calculated, and another, such as one within a ligand or the loss of H2 or HX, may need less.", "breaks": [{"parts": [{"species": "Rh(C2H4)", "name": "(ethylene)rhodium", "spins": {"Rh(C2H4)": "doublet", "Rh(C2H4)⁺": "triplet", "Rh(C2H4)⁻": "singlet"}, "in_ωB97M-V_eV": {"adiabatic ionisation energy": 7.02, "adiabatic electron affinity": 0.3}}, {"species": "Cp", "name": "cyclopentadienyl radical", "spins": {"Cp": "doublet", "Cp⁺": "triplet", "Cp⁻": "singlet"}, "in_ωB97M-V_eV": {"adiabatic ionisation energy": 8.32, "adiabatic electron affinity": 1.78}}], "thresholds": [{"bond dissociation energy at 0 K": "RhCp(C2H4) → Rh(C2H4) + Cp", "eV": {"ωB97M-V": 3.12, "PBE0-D3(BJ)": 3.14, "r²SCAN-D4": 3.27, "B2GP-PLYP-D3(BJ)": 3.49, "CCSD(T)": 3.53}, "agreement": "They agree on its sign, and span 0.41 eV (13% of ωB97M-V's).", "of_which_eV": {"zero-point": -0.2, "spin–orbit": -0.05}}, {"dissociative ionisation": "e⁻ + RhCp(C2H4) → Rh(C2H4)⁺ + Cp + 2 e⁻", "eV": {"ωB97M-V": 10.15, "PBE0-D3(BJ)": 10.23, "r²SCAN-D4": 10.44, "B2GP-PLYP-D3(BJ)": 10.69, "CCSD(T)": 10.72}, "agreement": "They agree on its sign, and span 0.57 eV (6% of ωB97M-V's).", "of_which_eV": {"zero-point": -0.17, "spin–orbit": -0.05}, "dissociation_energy_of_RhCp(C2H4)⁺_into_these_in_ωB97M-V_eV": 3.56}, {"dissociative ionisation": "e⁻ + RhCp(C2H4) → Rh(C2H4) + Cp⁺ + 2 e⁻", "eV": {"ωB97M-V": 11.44, "PBE0-D3(BJ)": 11.38, "r²SCAN-D4": 11.47, "B2GP-PLYP-D3(BJ)": 11.68, "CCSD(T)": 11.93}, "agreement": "They agree on its sign, and span 0.55 eV (5% of ωB97M-V's).", "of_which_eV": {"zero-point": -0.12, "spin–orbit": -0.05}, "dissociation_energy_of_RhCp(C2H4)⁺_into_these_in_ωB97M-V_eV": 4.85}, {"dissociative attachment": "e⁻ + RhCp(C2H4) → Rh(C2H4)⁻ + Cp", "eV": {"ωB97M-V": 2.83, "PBE0-D3(BJ)": 2.68, "r²SCAN-D4": 2.61, "B2GP-PLYP-D3(BJ)": 3.21, "CCSD(T)": 2.98}, "agreement": "They agree on its sign, and span 0.60 eV (21% of ωB97M-V's).", "of_which_eV": {"zero-point": -0.22, "spin–orbit": -0.02}, "dissociation_energy_of_RhCp(C2H4)⁻_into_these_in_ωB97M-V_eV": 3.87}, {"dissociative attachment": "e⁻ + RhCp(C2H4) → Rh(C2H4) + Cp⁻", "eV": {"ωB97M-V": 1.34, "PBE0-D3(BJ)": 1.4, "r²SCAN-D4": 1.58, "B2GP-PLYP-D3(BJ)": 1.66, "CCSD(T)": 1.72}, "agreement": "They agree on its sign, and span 0.38 eV (28% of ωB97M-V's).", "of_which_eV": {"zero-point": -0.19, "spin–orbit": -0.05}, "dissociation_energy_of_RhCp(C2H4)⁻_into_these_in_ωB97M-V_eV": 2.39}, {"ion pair": "e⁻ + RhCp(C2H4) → Rh(C2H4)⁺ + Cp⁻ + e⁻", "eV": {"ωB97M-V": 8.37, "PBE0-D3(BJ)": 8.5, "r²SCAN-D4": 8.75, "B2GP-PLYP-D3(BJ)": 8.85, "CCSD(T)": 8.91}, "agreement": "They agree on its sign, and span 0.54 eV (6% of ωB97M-V's).", "of_which_eV": {"zero-point": -0.17, "spin–orbit": -0.05}}]}, {"parts": [{"species": "RhCp", "name": "(cyclopentadienyl)rhodium", "spins": {"RhCp": "triplet", "RhCp⁺": "doublet", "RhCp⁻": "quartet"}, "in_ωB97M-V_eV": {"adiabatic ionisation energy": 6.57, "adiabatic electron affinity": 0.5}}, {"species": "C2H4", "name": "ethylene", "spins": {"C2H4": "singlet", "C2H4⁺": "doublet"}, "in_ωB97M-V_eV": {"adiabatic ionisation energy": 10.23}, "notes": ["No form of C2H4⁻ was found that holds its electron and lies less than 1 eV above C2H4, in ωB97X-D3(BJ) and without zero-point energy."]}], "thresholds": [{"bond dissociation energy at 0 K": "RhCp(C2H4) → RhCp + C2H4", "eV": {"ωB97M-V": 1.66, "PBE0-D3(BJ)": 1.85, "r²SCAN-D4": 2.07, "B2GP-PLYP-D3(BJ)": 2.13, "CCSD(T)": 2.01}, "agreement": "They agree on its sign, and span 0.47 eV (28% of ωB97M-V's).", "of_which_eV": {"zero-point": -0.11, "spin–orbit": 0.0}}, {"dissociative ionisation": "e⁻ + RhCp(C2H4) → RhCp⁺ + C2H4 + 2 e⁻", "eV": {"ωB97M-V": 8.22, "PBE0-D3(BJ)": 8.39, "r²SCAN-D4": 8.55, "B2GP-PLYP-D3(BJ)": 8.55, "CCSD(T)": 8.46}, "agreement": "They agree on its sign, and span 0.33 eV (4% of ωB97M-V's).", "of_which_eV": {"zero-point": -0.11, "spin–orbit": -0.01}, "dissociation_energy_of_RhCp(C2H4)⁺_into_these_in_ωB97M-V_eV": 1.63}, {"dissociative ionisation": "e⁻ + RhCp(C2H4) → RhCp + C2H4⁺ + 2 e⁻", "eV": {"ωB97M-V": 11.89, "PBE0-D3(BJ)": 12.06, "r²SCAN-D4": 12.23, "B2GP-PLYP-D3(BJ)": 12.41, "CCSD(T)": 12.48}, "agreement": "They agree on its sign, and span 0.59 eV (5% of ωB97M-V's).", "of_which_eV": {"zero-point": -0.17, "spin–orbit": 0.0}, "dissociation_energy_of_RhCp(C2H4)⁺_into_these_in_ωB97M-V_eV": 5.3}, {"dissociative attachment": "e⁻ + RhCp(C2H4) → RhCp⁻ + C2H4", "eV": {"ωB97M-V": 1.15, "PBE0-D3(BJ)": 1.22, "r²SCAN-D4": 1.28, "B2GP-PLYP-D3(BJ)": 1.51, "CCSD(T)": 1.25}, "agreement": "They agree on its sign, and span 0.36 eV (31% of ωB97M-V's).", "of_which_eV": {"zero-point": -0.13, "spin–orbit": -0.01}, "dissociation_energy_of_RhCp(C2H4)⁻_into_these_in_ωB97M-V_eV": 2.2}, {"ion pair": "e⁻ + RhCp(C2H4) → RhCp⁻ + C2H4⁺ + e⁻", "eV": {"ωB97M-V": 11.39, "PBE0-D3(BJ)": 11.43, "r²SCAN-D4": 11.45, "B2GP-PLYP-D3(BJ)": 11.78, "CCSD(T)": 11.72}, "agreement": "They agree on its sign, and span 0.39 eV (3% of ωB97M-V's).", "of_which_eV": {"zero-point": -0.19, "spin–orbit": -0.01}}]}], "notes": ["In ωB97M-V the lowest dissociative ionisation here is e⁻ + RhCp(C2H4) → RhCp⁺ + C2H4 + 2 e⁻, at 8.22 eV. It's the lowest in the other methods too.", "In ωB97M-V the lowest dissociative attachment here is e⁻ + RhCp(C2H4) → RhCp⁻ + C2H4, at 1.15 eV. It's the lowest in the other methods too."]}, "structures": [{"species": "RhCp(C2H4)", "spin": "singlet", "spins_relaxed": ["singlet", "triplet"], "electronic_energies_of_other_low_spins_over_this_one_eV": {"triplet": {"ωB97M-V": 0.34, "PBE0-D3(BJ)": 0.32, "r²SCAN-D4": 0.3, "B2GP-PLYP-D3(BJ)": 0.55}}, "in_ωB97X-D3(BJ)": {"parts": [{"part": "Rh", "count": 1, "Hirshfeld_charge_e": 0.31}, {"part": "Cp", "count": 1, "distances_Å": {"Rh–C": [2.067, 2.231, 2.231, 2.278, 2.278]}, "Hirshfeld_charge_e": -0.1}, {"part": "C2H4", "count": 1, "distances_Å": {"Rh–C": [2.062, 2.062]}, "Hirshfeld_charge_e": -0.21}], "angles_degrees": {"C2H4–Rh–Cp": [144]}, "zero_point_energy_eV": 3.773, "atoms_Å": "Rh 0.000 0.000 0.000; C -0.243 1.491 -1.411; C -0.943 2.007 -0.247; C 0.016 2.145 0.766; C 1.327 1.839 0.216; C 1.184 1.510 -1.138; H -0.697 1.295 -2.384; H -2.013 2.191 -0.167; H -0.176 2.449 1.795; H 2.264 1.880 0.773; H 1.978 1.258 -1.840; C -0.049 -1.800 -1.005; C -1.338 -1.499 -0.463; H 0.138 -1.718 -2.082; H 0.575 -2.553 -0.504; H -2.159 -1.181 -1.115; H -1.671 -2.030 0.440"}}, {"species": "RhCp(C2H4)⁺", "spin": "doublet", "⟨S²⟩_in_ωB97M-V": 0.76, "spins_relaxed": ["doublet", "quartet"], "starts_relaxed": {"by the learned potential": 32, "by DFT": 3}, "in_ωB97X-D3(BJ)": {"parts": [{"part": "Rh", "count": 1, "Hirshfeld_charge_e": 0.5, "Hirshfeld_spin": 0.63}, {"part": "Cp", "count": 1, "distances_Å": {"Rh–C": [2.133, 2.133, 2.193, 2.237, 2.237]}, "Hirshfeld_charge_e": 0.35, "Hirshfeld_spin": 0.27}, {"part": "C2H4", "count": 1, "distances_Å": {"Rh–C": [2.204, 2.204]}, "Hirshfeld_charge_e": 0.16, "Hirshfeld_spin": 0.11}], "angles_degrees": {"C2H4–Rh–Cp": [135]}, "zero_point_energy_eV": 3.785, "atoms_Å": "Rh 0.000 0.000 0.000; C -0.097 1.426 -1.583; C -1.095 1.742 -0.562; C -0.409 2.109 0.622; C 0.990 1.921 0.374; C 1.187 1.605 -1.009; H -0.311 1.157 -2.618; H -2.175 1.746 -0.712; H -0.865 2.393 1.571; H 1.785 2.066 1.108; H 2.144 1.441 -1.505; C -0.692 -1.765 -1.124; C -1.636 -1.468 -0.161; H -0.850 -1.506 -2.175; H 0.101 -2.498 -0.924; H -2.572 -0.964 -0.418; H -1.608 -1.960 0.820"}}, {"species": "RhCp(C2H4)⁻", "spin": "doublet", "⟨S²⟩_in_ωB97M-V": 0.76, "spins_relaxed": ["doublet", "quartet"], "starts_relaxed": {"by the learned potential": 28, "by DFT": 3}, "in_ωB97X-D3(BJ)": {"parts": [{"part": "Rh", "count": 1, "Hirshfeld_charge_e": 0.15, "Hirshfeld_spin": 0.82}, {"part": "Cp", "count": 1, "distances_Å": {"Rh–C": [2.314, 2.314, 2.327, 2.327, 2.339]}, "Hirshfeld_charge_e": -0.63, "Hirshfeld_spin": 0.15}, {"part": "C2H4", "count": 1, "distances_Å": {"Rh–C": [2.071, 2.071]}, "Hirshfeld_charge_e": -0.52, "Hirshfeld_spin": 0.03}], "angles_degrees": {"C2H4–Rh–Cp": [161]}, "zero_point_energy_eV": 3.666, "atoms_Å": "Rh 0.000 0.000 0.000; C -0.082 1.938 -1.306; C -0.803 2.182 -0.096; C 0.113 2.088 0.991; C 1.407 1.780 0.453; C 1.282 1.686 -0.963; H -0.500 1.945 -2.314; H -1.866 2.413 -0.019; H -0.122 2.246 2.044; H 2.328 1.664 1.026; H 2.090 1.473 -1.664; C 0.058 -1.956 -0.679; C -1.250 -1.646 -0.136; H 0.182 -2.085 -1.765; H 0.721 -2.618 -0.099; H -2.112 -1.538 -0.811; H -1.531 -2.087 0.835"}}], "notes_on_the_results": {"doubts": ["ωB97M-V is 0.59 eV from CCSD(T) for e⁻ + RhCp(C2H4) → RhCp + C2H4⁺ + 2 e⁻ (and over 0.35 eV for 6 more thresholds), so the main value is unsure.", "CCSD(T) is unsure, since its triples move it by 0.85 eV for e⁻ + RhCp(C2H4) → Rh(C2H4)⁺ + Cp + 2 e⁻ (and over 0.6 eV for 1 more threshold).", "In ωB97M-V, Rh(C2H4)⁻ is a mixture of spins (⟨S²⟩ is 0.53, against 0.00 for a pure singlet), and no energy is corrected for that.", "In the reference determinant of CCSD(T), RhCp(C2H4) at the anion's structure is a mixture of spins (⟨S²⟩ is 0.47, against 0.00 for a pure singlet), which makes CCSD(T) less sure."]}, "run_times": ["ωB97X-D3(BJ) relaxations of a neutral species, with its vibrations, and its single points in four functionals and with spin–orbit coupling, and its ions at that structure, its Hartree–Fock orbitals and its dipole in small fields, in PySCF, 2 runs (11 to 17 atoms): 1,166 to 1,481 s each on 8 vCPUs (AMD EPYC).", "CCSD(T) in a quadruple-zeta basis, in PySCF, 6 runs (17 atoms): 1,297 to 13,153 s each on 32 vCPUs (AMD EPYC, Intel Xeon).", "search over the ions' shapes, conformers and spins, with the learned potential OrbMol-v2, 5 runs (6 to 17 atoms): 25 to 94 s each on 4 vCPUs (AMD EPYC).", "ωB97X-D3(BJ) relaxations of a cation, with its vibrations, and its single points in four functionals and with spin–orbit coupling, in PySCF, 2 runs (11 to 17 atoms): 581 to 1,470 s each on 8 vCPUs (AMD EPYC, Intel Xeon).", "ωB97X-D3(BJ) relaxations of an anion, with its vibrations, and its single points in four functionals and with spin–orbit coupling, in PySCF, 2 runs (11 to 17 atoms): 1,202 to 1,843 s each on 8 vCPUs (AMD EPYC, Intel Xeon).", "search over shapes, conformers and spins, with the learned potential OrbMol-v2 (7 atoms): 22 s on 4 vCPUs (AMD EPYC).", "ωB97X-D3(BJ) relaxations of a neutral species, with its vibrations, and its single points in four functionals and with spin–orbit coupling, and its ions at that structure, its Hartree–Fock orbitals and its dipole in small fields, in PySCF, 3 runs (6 to 10 atoms): 58 to 1,003 s each on 4 vCPUs (AMD EPYC).", "CCSD(T) in a quadruple-zeta basis, in PySCF, 9 runs (7 to 10 atoms): 145 to 689 s each on 8 vCPUs (AMD EPYC, Intel Xeon).", "ωB97X-D3(BJ) relaxations of a cation, with its vibrations, and its single points in four functionals and with spin–orbit coupling, in PySCF, 3 runs (6 to 10 atoms): 63 to 537 s each on 4 vCPUs (AMD EPYC).", "ωB97X-D3(BJ) relaxations of an anion, with its vibrations, and its single points in four functionals and with spin–orbit coupling, in PySCF, 2 runs (7 to 10 atoms): 441 to 612 s each on 4 vCPUs (AMD EPYC).", "CCSD(T) in a quadruple-zeta basis, in PySCF, 6 runs (11 atoms): 1,534 to 3,891 s each on 16 vCPUs (AMD EPYC, Intel Xeon).", "CCSD(T) in a quadruple-zeta basis, in PySCF, 2 runs (6 atoms): 15 to 25 s each on 4 vCPUs (AMD EPYC).", "ωB97X-D3(BJ) relaxations of an anion, in PySCF (6 atoms): 246 s on 4 vCPUs (Intel Xeon).", "a repeat of two charges' ωB97M-V single points, for the orbital between them, in PySCF (17 atoms): 261 s on 8 vCPUs (AMD EPYC)."]}